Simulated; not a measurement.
{"formula": "Mg3(PO4)2", "space_group": "P2_1/c", "property": "quasiparticle band gap", "method": {"name": "G₀W₀ from r²SCAN, without phonons or spin–orbit coupling", "program": "dft", "known_error": "In our tests on 11 crystals to which it gave over 7 eV, G₀W₀ from r²SCAN missed the measured band gap by 0.45 eV on average and by up to 0.9, and was too wide in all five oxides and too narrow in three of four fluorides."}, "notes": ["Excitons absorb light below this gap: by some tens of meV in a covalent semiconductor, by up to several tenths of an eV in an oxide, and by 1 to 4 eV where molecular ions or separate groups, such as NO₂⁻ or VO₄³⁻, hold them.", "The DFT code gives the quasiparticle levels, and our own scripts extrapolate them in plane waves and k-points and interpolate them onto a denser mesh of k-points.", "Coordinates of k are in the reciprocal axes of the conventional cell."], "caution": "Some of these results are doubtful; see the notes after them.", "structure": {"cell": {"a": 5.085, "b": 8.208, "c": 8.847, "beta": 120.93}, "sites": [["Mg", "2a", 0, 0, 0], ["Mg", "4e", 0.0119, 0.1435, 0.6077], ["P", "4e", 0.3364, 0.6952, 0.3011], ["O", "4e", 0.1825, 0.6354, 0.7395], ["O", "4e", 0.1922, 0.5753, 0.145], ["O", "4e", 0.26, 0.6449, 0.4417], ["O", "4e", 0.3172, 0.1988, 0.1233]], "relaxed_in": "r²SCAN", "starting_structure": "a measured one from the Crystallography Open Database"}, "values": {"band_gap_eV": 8.95, "gap_type": "indirect, but nearly direct", "valence_top_at": "zone-boundary point k = (0, 0, 0.5)", "conduction_bottom_at": "Γ", "least_direct_gap_eV": 8.98, "least_direct_gap_at": "Γ", "numerical_error_eV": 0.1, "quasiparticle_weight_at_valence_top": 0.82, "quasiparticle_weight_at_conduction_bottom": 0.88, "gap_between_the_same_states_in_r²SCAN_eV": 5.95, "gap_between_the_same_states_with_bare_exchange_eV": 15.5}, "ground_state": {"method": "r²SCAN", "program": "dft", "energy_above_hull_meV_per_atom": 0, "band_gap_eV": 5.94, "magnetic_order": "none"}, "notes_on_the_results": {"notes": ["Other k-points, in another valley or along a flat band, lie so near an edge in energy that whether the gap is direct is too close to tell. Taken at face value, the valence band is 0.01 eV lower at the zone-boundary point k = (0, 0.5, 0.5) than at the zone-boundary point k = (0, 0, 0.5).", "On 20 k-points, with the screening and the empty bands cut off at 100 eV, G₀W₀'s gap is an unconverged 8.27 eV. Extrapolating the mesh, from 12 and 20 points, changes that by −0.01 eV. Extrapolating the basis, by runs with harder PAW files and cutoffs of up to 260 eV on a coarser mesh, and by a remainder that is fitted to higher cutoffs in small cells, changes it by +0.69 eV. An edge lies between the mesh's points, where the correction is interpolated. The numerical error is about ±0.10 eV, mostly from the basis.", "Leaving out phonons usually makes so wide a gap wider than the real one, but G₀W₀ itself can fall short here, and the two errors then partly cancel: against measured gaps with the phonons' narrowing removed, G₀W₀ from r²SCAN was 0.3 eV too narrow in MgO and 0.9 in LiF."]}, "run_times": {"this_property": ["G₀W₀@r²SCAN quasiparticle energies with their ground state, 3 runs (26 atoms): from 19 s (12 k-points, 807 bands, 100 eV screening cutoff) to 64 s (2 k-points, 3,103 bands, 260 eV screening cutoff) on 16 vCPUs (AMD EPYC), summing to 1.9 min.", "G₀W₀@r²SCAN quasiparticle energies with their ground state, 3 runs (26 atoms, 2 k-points): from 18 s (807 bands, 100 eV screening cutoff) to 47 s (1,612 bands, 165 eV screening cutoff) on 4 vCPUs (AMD EPYC), summing to 94 s.", "r²SCAN single point with band energies (26 atoms, 36 k-points, bands at 11 k-points): 14 s on 4 vCPUs (AMD EPYC).", "Together these used 38 vCPU-minutes."]}}